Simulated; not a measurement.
{"title": "Co-reactant's ligand exchange, on hydroxylated α-Al₂O₃(0001), with 15.3 bridging OH per nm²: first W(NtBu)₂(NMe₂)₂ binds at O–H and loses NMe₂ as HNMe₂; and in this step H₂O replaces the grafted group's NMe₂ with OH, releasing HNMe₂", "sort": "co-reactant's ligand exchange", "process": "Steps of this sort occur in a co-reactant's half-cycle of atomic layer deposition. These molecules and this surface are one of many combinations that were calculated for comparison, and need not be a working process.", "equation": "O–W(NtBu)₂(NMe₂)* + H₂O → O–W(NtBu)₂(OH)* + HNMe₂", "notation": "A star marks what is bound to the surface. The atoms before a grafted atom count the surface's hydrogens that its ligands have taken, and it may be bonded to more. NtBu is tert-butylimido and NMe₂ is dimethylamido.", "surface": "hydroxylated α-Al₂O₃(0001), with 15.3 bridging OH per nm², carrying the product of O–H* + W(NtBu)₂(NMe₂)₂ → O–W(NtBu)₂(NMe₂)* + HNMe₂. Its W atom is bonded to one O and two OH of the face's own", "molecules": ["W(NtBu)₂(NMe₂)₂, bis(tert-butylimido)bis(dimethylamido)tungsten (BTBMW)", "H₂O, water", "HNMe₂, dimethylamine"], "series": [{"series": "on several surfaces: first W(NtBu)₂(NMe₂)₂ binds at X–H and loses NMe₂ as HNMe₂; and in this step H₂O replaces the grafted group's NMe₂ with OH, releasing HNMe₂", "what_changes": "the surface", "here": "hydroxylated α-Al₂O₃(0001), with 15.3 bridging OH per nm²"}], "method": {"slab": "The slab was cut from the bulk crystal, with 4 Al–O₃–Al layers, of which the lowest is held. Each outer Al was replaced by three H. Its back is bare and relaxed. The cell has r²SCAN+rVV10's own lattice constants. For this record DFT relaxed all but the 35 held atoms of the slab's 191 (Al₄₉WC₁₀H₄₄N₃O₈₄), in a periodic cell of 12.58 by 12.58 Å at 120° (1.37 nm²) that is 25 Å high. Any DFT that went into making the slab beforehand, as for its lattice constants, was done in our DFT code, another plane-wave PAW code.", "dft": "Plane-wave PAW DFT in VASP 6.6.1, with a cutoff of 500 eV, the Γ point alone, Gaussian smearing of 0.01 eV and a dipole correction. Each gas is one molecule in a box, at the same cutoff. The PAW datasets are VASP's Al, C_GW_new, H_GW, N_GW_new, O_GW_new and W_sv_GW, whose projectors are applied in real space on slabs. Structures were converged on r²SCAN+rVV10's own forces, to 0.03 eV/Å unless a doubt says otherwise, by our optimiser, in which a learned potential only chooses the next point. Each energy is then a single point from a fresh start, with its total moment held at a whole number. Where a closed shell on a slab had orbitals that polarise easily, or a narrow gap, a start with opposed moments was tried too, and a triplet if that won, if the gap was narrow or, in r²SCAN+rVV10, if one atom had filled and empty levels close together. A molecule with a small gap was tried at other total moments. Other methods began from r²SCAN+rVV10's moments, and on a slab kept an open shell's total. The lowest state is given, and that search can miss a lower one. The values in HSE06-D3(BJ), rev-vdW-DF2 and RPBE are such single points on r²SCAN+rVV10's structures, and not those methods' own minima or saddles. RPBE has no dispersion term, so can put a state that dispersion binds, as it does a large adsorbed molecule, far too high. Short launches in RPBE start each run, seed its spins, and print the charges of r²SCAN+rVV10's orbitals, which they then hold still. Their energies and forces, of which VASP can warn, aren't used.", "search": "Paths were searched with the potential PET-MAD (PET-MAD-S 1.6, learned from r²SCAN without spin), with D3(BJ) added. From 4 choices of reacting atoms it relaxed 211 poses with the bonds half made, tried to climb from 32 of them to saddles, and drove the bonds from 20 other starts, and found 36 paths, repeats included. The choices were of these sorts: at the grafted W, with the molecule's hydrogen going straight to the NMe₂; at the grafted W, with the molecule's proton passed on by an OH bonded to two Al; at the grafted W, with the molecule's proton passed on by an OH bonded to two Al and one W. A second learned potential made 157 further searches for saddles and relaxed 200 poses of the adsorbed gas. 6 of the lowest paths were then tried in DFT. A path, or another reaction altogether, may exist.", "zero_point_terms": "They are harmonic, from the vibrations of 16 atoms at and around the reacting bonds, with all the others held. Each is for r²SCAN+rVV10's own states, and needn't suit a method whose value is between others. None is given for a value whose free molecule isn't wholly among those atoms. DFT's are from central differences of 0.03 Å, which soften the turning of an X–H, so that a free H₂'s or HF's reads up to about 200i cm⁻¹. "}, "known_errors": ["This sort of step missed our check against measurements. Against 4 measured apparent activation energies, of silanes with silica's OH and of water with Al–CH₃, with zero-point terms added, r²SCAN+rVV10 was off by 0.27 eV on average (31% of their mean size), and too low in 2. On the same structures the error was 0.26 eV (30%) in HSE06-D3(BJ), 0.28 eV (33%) in rev-vdW-DF2, 0.48 eV (56%) in RPBE. Of 5 differences over 0.3 eV between those cases, r²SCAN+rVV10 had the right sign in 3, and was off by 0.45 eV (55%) on average. One reference was measured in supercritical CO₂, and one is our slope through two measured rates. No barrier of a metal precursor, or on a nitride, was checked. As a rough test of energies, one molecule's ligand exchanges in r²SCAN+rVV10 released this share of a whole cycle's measured heat, which includes the film's condensation: 72% for Al₂O₃. These checks, and any counts of repeated searches, are from calculations in our DFT code, another code. On our DFT code's structures for 81 cases, VASP's barriers and energies differed from that code's by a mean 0.016 eV in r²SCAN+rVV10 (1.4% of their mean size), by 0.009 eV or less in HSE06-D3(BJ) and RPBE (under 1%), and by 0.031 eV in rev-vdW-DF2 (3%). In the 38 quickest of 64 cases that were repeated whole, r²SCAN+rVV10's values differed by a median 0.013 eV (1%). But three of those searches ended with another path or site, and had values up to fourfold, or 1.5 eV, apart.", "In 97 random steps of this kind, searched with one potential, a second search with twice the tries found a path more than 0.1 eV lower, or one with no barrier, in 16, where barriers averaged 0.9 eV. Three slower ones hadn't ended, and neither search can find a mechanism that wasn't among its routes.", "In our DFT code, a finer k-mesh moved barriers and reaction energies by under 0.01 eV on average (under 1%), and by 0.17 eV at most.", "Energies are electronic ones, extrapolated to no smearing, with no zero-point, thermal or entropy terms and no spin–orbit coupling. They hold for this slab and coverage, and the slab's size wasn't varied for this case."], "reacting_bonds": {"where_the_product's_search_began": "at the grafted W, with the molecule's proton passed on by an OH bonded to two Al", "bonds_to_form": ["W154–O192", "H193–O123", "H142–N184"], "bonds_to_break": ["O192–H193", "O123–H142"], "bonds_free_to_break_or_stay": ["W154–N184"]}, "outcome": "No path for this step was found, so the barrier is unknown. One search ended thus: “The search hadn't ended after 373 DFT calculations.” The product is the lowest that a separate search with the potential found, relaxed by DFT.", "values": [{"quantity": "barrier", "definition": "No path was found.", "eV": null}, {"quantity": "adsorption energy", "definition": "The energy of the adsorbed complex less that of the reactants apart. It's negative where the gas binds, before it reacts. Only places near the reacting sites were searched.", "eV": {"r²SCAN+rVV10": -0.6, "HSE06-D3(BJ)": -0.56, "rev-vdW-DF2": -0.55, "RPBE": -0.11}, "agreement": "The slab's 3 methods with dispersion agree on the sign, and span 0.05 eV, or 8% of r²SCAN+rVV10's value. RPBE, without dispersion, has the same sign as r²SCAN+rVV10.", "zero_point_term_to_add_eV": {"r²SCAN+rVV10": 0.09}}, {"quantity": "reaction energy", "definition": "The energy of the products apart less that of the reactants apart. It's negative where the step releases energy.", "eV": {"r²SCAN+rVV10": -0.29, "HSE06-D3(BJ)": -0.21, "rev-vdW-DF2": -0.24, "RPBE": -0.82}, "agreement": "The slab's 3 methods with dispersion agree on the sign, and span 0.08 eV, or 28% of r²SCAN+rVV10's value. RPBE, without dispersion, has the same sign as r²SCAN+rVV10."}], "notes": ["HSE06-D3(BJ)'s exact exchange is on VASP's coarser grid (PRECFOCK = Fast). "], "states": {"about": "All of these are r²SCAN+rVV10's, unless a key names another method. An atom's number is its place in the cell, and a bonded neighbour is any atom within about 1.3 times the sum of the covalent radii, which at a saddle can be a mere contact. Energies count from the surface before the step, with any arriving gas far away. Stiff vibrations are the harmonic ones above 1300 cm⁻¹, of the atoms around the reacting bonds alone. A slab's gap and edges are those of the whole thin slab at its k-points, surface states and underside included, so they aren't the material's own. Where a molecule has no bound empty level, its LUMO is a state of its box. The dipole is the whole cell's, and is positive where its positive end is on top. Bader's charges are from VASP's smooth valence density, in basins that critic2 found, and in tests lay up to 0.23 e from those of our DFT code (about 6% of Si's, and 10% of H's). ", "in_order": [{"state": "the surface before the step", "is": "a minimum", "lengths_Å": {"H142–N184": 3.64, "O123–H142": 0.96, "W154–N184": 2.02}, "stiff_vibrations_per_cm": [3863], "bonded_neighbours_Å": {"O123": "H142 0.96, Al109 1.81, Al102 1.94", "H142": "O123 0.96", "W154": "N159 1.76, N173 1.79, N184 2.02, O114 2.00, O128 2.38, O121 2.43", "N184": "C183 1.44, C185 1.44, W154 2.02"}, "bader_charges_e": {"O123": -1.48, "H142": 0.65, "W154": 2.61, "N184": -1.25}, "gap_eV": {"r²SCAN+rVV10": 3.56, "HSE06-D3(BJ)": 4.1}, "band_edges_from_the_vacuum_eV": {"r²SCAN+rVV10": {"highest_filled": -4.46, "lowest_empty": -0.9}, "HSE06-D3(BJ)": {"highest_filled": -5.02, "lowest_empty": -0.92}}, "dipole_e_Å": 0.49}, {"state": "the arriving gas", "is": "a molecule of H₂O", "lengths_Å": {"O192–H193": 0.96}, "stiff_vibrations_per_cm": [1629, 3778, 3882], "bonded_neighbours_Å": {"O192": "H193 0.96, H194 0.96", "H193": "O192 0.96"}, "bader_charges_e": {"O192": -1.25, "H193": 0.62}, "homo_lumo_gap_eV": {"r²SCAN+rVV10": 7.19, "HSE06-D3(BJ)": 7.95}}, {"state": "the adsorbed complex", "is": "a minimum off the path, the lowest that was found with the gas whole, which may lie at another site", "energy_eV": -0.6, "lengths_Å": {"O192–H193": 0.96, "H194–O130": 1.74, "O192–H136": 1.91}, "stiff_vibrations_per_cm": [1640, 3338, 3685, 3815], "bonded_neighbours_Å": {"O130": "H152 0.98, Al111 1.82, Al102 1.94", "H136": "O116 0.97", "O192": "H193 0.96, H194 0.99", "H193": "O192 0.96", "H194": "O192 0.99"}, "bader_charges_e": {"O130": -1.51, "H136": 0.67, "O192": -1.28, "H193": 0.62, "H194": 0.65, "sum over the atoms from the gas": -0.02}, "gap_eV": {"r²SCAN+rVV10": 3.56, "HSE06-D3(BJ)": 4.14}, "dipole_e_Å": 0.33}, {"state": "the surface after the step", "is": "a minimum", "lengths_Å": {"W154–O192": 2.0, "H193–O123": 0.96, "O192–H193": 3.27}, "stiff_vibrations_per_cm": [3821, 3858], "bonded_neighbours_Å": {"O123": "H193 0.96, Al109 1.81, Al102 1.94", "W154": "N159 1.75, N173 1.79, O114 1.98, O192 2.00, O128 2.29, O121 2.41", "O192": "H194 0.96, W154 2.00", "H193": "O123 0.96"}, "bader_charges_e": {"O123": -1.47, "W154": 2.67, "O192": -1.25, "H193": 0.64}, "gap_eV": {"r²SCAN+rVV10": 4.0, "HSE06-D3(BJ)": 4.54}, "band_edges_from_the_vacuum_eV": {"r²SCAN+rVV10": {"highest_filled": -4.86, "lowest_empty": -0.86}, "HSE06-D3(BJ)": {"highest_filled": -5.42, "lowest_empty": -0.88}}, "dipole_e_Å": 0.55}, {"state": "the leaving gas", "is": "a molecule of C₂H₇N", "lengths_Å": {"H142–N184": 1.01}, "stiff_vibrations_per_cm": [1473, 3490], "bonded_neighbours_Å": {"H142": "N184 1.01", "N184": "H142 1.01, C185 1.45, C183 1.45"}, "bader_charges_e": {"H142": 0.39, "N184": -1.14}, "homo_lumo_gap_eV": {"r²SCAN+rVV10": 5.13, "HSE06-D3(BJ)": 5.61}}]}, "structures": {"about": "Positions in Å of the reacting groups and the atoms that hold them, with the vacuum along +z. The slab is periodic in its plane, so two bonded atoms may be printed a cell apart. The minima and saddles are r²SCAN+rVV10's.", "the surface before the step": "Al102 6.30 3.63 11.39; Al109 3.58 3.13 11.69; O114 1.61 6.60 12.62; O121 0.70 4.33 12.66; O123 5.10 2.66 12.56; O128 3.22 4.68 12.61; H142 5.26 2.87 13.48; W154 1.88 5.62 14.34; N159 0.48 6.09 15.29; N173 3.32 6.42 15.04; C183 3.43 3.26 15.53; N184 2.15 3.78 15.13; C185 1.08 2.95 15.61; H186 3.62 2.24 15.14; H187 4.23 3.91 15.17; H188 3.52 3.19 16.63; H189 1.19 1.90 15.28; H190 0.11 3.30 15.23; H191 1.03 2.93 16.71", "the surface after the step": "Al102 6.30 3.63 11.40; Al109 3.58 3.13 11.68; O114 1.60 6.59 12.63; O121 0.71 4.31 12.61; O123 5.09 2.66 12.57; O128 3.22 4.70 12.60; W154 1.92 5.55 14.28; N159 0.50 5.80 15.27; N173 3.22 6.51 15.04; O192 2.34 3.68 14.87; H193 5.20 2.91 13.49; H194 1.93 3.50 15.72"}, "run_times": ["search for the lowest product with the learned potential PET-MAD and D3(BJ), 2 runs (194 to 201 atoms): 673 to 1,537 s each on 16 vCPUs (AMD EPYC, Intel Xeon).", "first guesses at the step's saddles with the learned potential PET-MAD and D3(BJ), 2 runs (194 to 201 atoms): 1,202 to 1,465 s each on 16 vCPUs (AMD EPYC).", "relaxations with a learned potential, and not DFT, 3 runs (184 to 194 atoms): 40 to 76 s each on one shared H100.", "checks of the proposed structures with the learned potential PET-MAD and D3(BJ), 3 runs (194 to 201 atoms): 77 to 733 s each on 8 vCPUs (AMD EPYC, Intel Xeon).", "r²SCAN+rVV10 relaxation in VASP, with the learned potential PET-MAD choosing the steps, 18 runs (154 to 194 atoms): 484 to 8,627 s each on 32 vCPUs (AMD EPYC, Intel Xeon).", "r²SCAN+rVV10 single point in VASP, after a rough start in RPBE, 17 runs (154 to 194 atoms): 377 to 1,389 s each on 32 vCPUs (AMD EPYC, Intel Xeon).", "r²SCAN+rVV10 relaxation of a molecule in VASP, with the learned potential PET-MAD choosing the steps, 6 runs (3 to 47 atoms): 92 to 4,562 s each on 8 vCPUs (AMD EPYC, Intel Xeon).", "r²SCAN+rVV10 single point of a molecule in VASP, after a rough start in RPBE, 4 runs (3 to 47 atoms): 86 to 547 s each on 8 vCPUs (AMD EPYC, Intel Xeon).", "relaxations with the learned potential PET-MAD and D3(BJ), 2 runs (184 to 191 atoms): 419 to 435 s each on 16 vCPUs (AMD EPYC).", "search for the step's paths with the learned potential PET-MAD and D3(BJ) (194 atoms): 8,765 s on 16 vCPUs (Intel Xeon).", "searches for saddles and their ends with a learned potential, and not DFT, 3 runs (194 atoms): 23 to 669 s each on one shared H100.", "turning groups about their bonds, with no energies: 4 s on 4 vCPUs (Intel Xeon).", "r²SCAN+rVV10 search for saddles and their ends in VASP, with the learned potential PET-MAD choosing the steps (194 atoms): 86,551 s on 32 vCPUs (AMD EPYC).", "rev-vdW-DF2 single point of a molecule in VASP, after a rough start in RPBE, 2 runs (3 to 10 atoms): 31 to 49 s each on 8 vCPUs (AMD EPYC).", "RPBE single point of a molecule in VASP, after a rough start in RPBE, 2 runs (3 to 10 atoms): 17 to 40 s each on 8 vCPUs (AMD EPYC).", "HSE06-D3(BJ) single point of a molecule in VASP, after a rough start in RPBE, 2 runs (3 to 10 atoms): 25 to 54 s each on 8 vCPUs (AMD EPYC, Intel Xeon).", "rev-vdW-DF2 single point in VASP, after a rough start in RPBE, 3 runs (184 to 194 atoms): 995 to 1,013 s each on 16 vCPUs (AMD EPYC).", "RPBE single point in VASP, after a rough start in RPBE, 3 runs (184 to 194 atoms): 716 to 841 s each on 16 vCPUs (AMD EPYC).", "HSE06-D3(BJ) single point in VASP, after a rough start in RPBE, 3 runs (184 to 194 atoms): 3,435 to 13,260 s each on 32 vCPUs (AMD EPYC, Intel Xeon).", "r²SCAN+rVV10 force constants by finite differences in VASP, 3 runs (184 to 194 atoms): 9,084 to 12,724 s each on 32 vCPUs (AMD EPYC, Intel Xeon).", "r²SCAN+rVV10 force constants by finite differences in VASP, 2 runs (3 to 10 atoms): 363 to 903 s each on 8 vCPUs (AMD EPYC, Intel Xeon)."]}